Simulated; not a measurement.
{"formula": "Y4PTe2S", "space_group": "P2/m", "property": "optical response and colour of a metal", "method": {"name": "r²SCAN+rVV10", "program": "dft", "known_error": "In our tests on 21 metals, its reflectance near 633 nm missed the measured one by 4 percentage points in the median, but by 19 to 28 in copper, TiN and AuAl₂, and in an earlier test by 38 in VN."}, "notes": ["The spectrum is that of independent particles, without local fields or spin–orbit coupling. The free electrons' damping isn't calculated, but taken as 0.1 eV. The transitions between bands are smeared by 0.1 eV, and their lifetimes, which would smooth peaks and dips, are left out.", "A reflectance is a flat surface's at normal incidence, and the colour is that of its mirror reflection in daylight. They and ε are means over polarisations. The film is free-standing and has that mean ε, and the sunlight is AM1.5G. The sphere is far smaller than the wavelength, and a value for a range is a mean over photon energy. The dip is the lowest clear local minimum from 390 to 750 nm, and its place is only rough.", "The lowest plasmon is taken as the first energy at which ε₁ rises through zero with an ε₂ under 2, or under 5 if that zero is sharp. The strongest peak of energy loss can lie far higher. Over 8 eV ε₁ often grazes zero, so the plasmon can be many eV wide, and another zero could have counted. Its energy hasn't been tested against measurement."], "values": {"unscreened_plasma_energy_of_free_electrons_eV": 3.4, "least_unscreened_plasma_energy_over_polarisations_eV": 2.28, "polarisation_of_plasmon_and_onset": "in the direction in which the crystal conducts best", "lowest_plasmon_eV": 16.56, "interband_onset_eV": null, "reflectance_percent": {"450 nm": 23, "550 nm": 31, "633 nm": 35, "650 nm": 36}, "permittivity_at_633_nm": {"ε1": 2.3, "ε2": 10}, "dip_in_reflectance": {"wavelength_nm": 420, "reflectance_percent": 23}, "interband_ε2": {"0.5 eV": 33, "0.75 eV": 32, "1 eV": 8.9, "1.25 eV": 4.2, "1.5 eV": 3.9, "2 eV": 9.7, "3 eV": 4.6, "5 eV": 8.6}, "colour_CIELAB": {"L*": 62, "a*": 2, "b*": 11, "C*": 11}, "sunlight_absorbed_by_an_opaque_piece_percent": 55, "daylight_through_a_10_nm_film_percent": 49, "width_of_hyperbolic_range_eV": 0.77, "absorption_of_a_small_sphere_in_water_um2_per_um3": {"400 to 700 nm": 20, "700 to 1350 nm": 13}, "mean_interband_ε2_from_800_to_2500_nm": 16}, "structure": {"cell": {"a": 7.069, "b": 4.089, "c": 7.368, "beta": 108.67}, "sites": [["Y", "2m", 0.2607, 0, 0.7923], ["Y", "2n", 0.233, 0.5, 0.2083], ["P", "1a", 0, 0, 0], ["Te", "1f", 0, 0.5, 0.5], ["Te", "1g", 0.5, 0, 0.5], ["S", "1e", 0.5, 0.5, 0]], "relaxed_in": "r²SCAN+rVV10", "starting_structure": "a calculated one from the Alexandria database"}, "ground_state": {"method": "r²SCAN+rVV10", "program": "dft", "energy_above_hull_meV_per_atom": 17, "magnetic_order": "none"}, "notes_on_the_results": {"notes": ["The free electrons' plasma energy is 3.40 eV (3.9 along a, 3.8 along b and 2.3 perpendicular to the ab plane). The plasmon is given for light polarised in the direction in which the crystal conducts best. That polarisation's ε₁ first rises through zero at 1.90 eV, but with an ε₂ of 4.6 that is too damped to count as a plasmon. With such a loss a zero counts only if its width is under a fifth of its energy, and this one's width is 1.09 eV. The lowest zero that is sharp, or has little loss, is the plasmon at 16.56 eV.", "Up to 8 eV, the mean ε₂ of the transitions between bands has local peaks of 46 at 0.6 eV, 11 at 1.9 eV and 8.9 at 4.7 eV. For light polarised in the direction in which the crystal conducts best, the ε₂ of the transitions between bands is already over 1 at 0.3 eV, the lowest energy that is looked at, so no onset is given. A clear window, in which it stays under 1 just above the plasmon, is looked for only where the plasmon lies under 5 eV.", "At 633 nm, by axis, ε is 0.37 + 4.7i nearly perpendicular to the bc plane, 1.0 + 4.8i along b and 5.5 + 21i at 9° from c. Depending on the polarisation, the reflectance runs from 26 to 51%, a contrast of 25 points.", "Between 0.5 and 5 eV, a small sphere of it in water absorbs with its most prominent peak at 1.56 eV, where its cross-section for each volume is 31 μm² per μm³ and ε is −3.3 + 3.4i for the polarisation that absorbs most. By 5 eV that cross-section has risen further, to 39. The sphere's plasmon needs ε₁ near −3.5 and a small ε₂.", "From 0.78 eV to 1.55 eV the crystal is hyperbolic: ε₁ is negative for one polarisation and positive for another, and in both larger in size than ε₂. The loss matters least at 1.20 eV, where ε is −15 + 6.6i along b and 13 + 2.1i perpendicular to the ab plane. Its lower end is set by the negative ε₁, and just beyond it ε is −45 + 45i along b. Its upper end is set by the negative ε₁, and just beyond it ε is −3.3 + 3.4i along b."]}, "run_times": {"this_property": ["r²SCAN+rVV10 single point with independent-particle optics (8 atoms, 300 k-points, 150-point k-mesh for the optics, 121 bands, k·p interpolation between the k-points): 30 s on 16 vCPUs (AMD EPYC)."]}}